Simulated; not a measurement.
{"formula": "Ba6RhP2Br3", "space_group": "C2/m", "property": "effective masses", "method": {"name": "r²SCAN+rVV10 without spin–orbit coupling or phonons, as the bare bands' conductivity masses, averaged over each edge's carriers at 300 K", "program": "The DFT code and BoltzTraP2 26.3.1"}, "notes": ["A carrier's mass is the harmonic mean over directions.", "The distance to the next band is the least at one k-point, among the states within 0.1 eV of the edge.", "Coordinates of k are in the reciprocal axes of the conventional cell.", "The remaining notes are on the crystal's structure and ground state.", "In our tests on compounds of Rh, Ir, Pd, Pt or Au with oxygen or a halogen, the gap in r²SCAN+rVV10 was typically 30 to 50% narrower than HSE06's, which may itself be too wide."], "caution": "Some of these results are doubtful; see the notes after them.", "values": {"electron_mass_mₑ": 1.8, "electron_masses_by_direction_mₑ": {"at 3° from a": 1.4, "at 3° from the normal to the ab plane": 2.1, "along b": 2.1}, "electron_density_of_states_mass_mₑ": 3.2, "effective_density_of_conduction_states_at_300_K_per_cm3": 1.4e+20, "conduction_bottom_at": "zone-boundary point k = (0, 1, 0.5)", "distance_to_the_next_conduction_band_eV": 0.12, "hole_mass_mₑ": 6.6, "hole_masses_by_direction_mₑ": {"at 9° from [10−1]": 3.9, "along b": 7.4, "at 7° from [101]": 16}, "hole_density_of_states_mass_mₑ": 12, "effective_density_of_valence_states_at_300_K_per_cm3": 1.1e+21, "valence_top_at": "near k = (0.57, 0, 0.04)", "distance_to_the_next_valence_band_eV": 0.01}, "structure": {"cell": {"a": 7.972, "b": 13.808, "c": 8.254, "beta": 108.79}, "sites": [["Ba", "4i", 0.254, 0, 0.7888], ["Ba", "8j", 0.2328, 0.1623, 0.2115], ["Rh", "2a", 0, 0, 0], ["P", "4g", 0, 0.3334, 0], ["Br", "2d", 0, 0.5, 0.5], ["Br", "4h", 0, 0.1684, 0.5]], "relaxed_in": "r²SCAN+rVV10", "starting_structure": "a calculated one from the Alexandria database"}, "ground_state": {"method": "r²SCAN+rVV10", "program": "dft", "energy_above_hull_meV_per_atom": 0, "magnetic_order": "none"}, "notes_on_the_results": {"notes": ["The valence band comes within 0.02 eV of its top at the zone-boundary point k = (0, 1, 0.5) too."], "on_the_method": {"known_error": "We have no test on bands as narrow as its holes', whose masses depend strongly on the functional, and whose real carriers often hop as small polarons."}}, "run_times": {"this_property": ["r²SCAN+rVV10 single point with band energies, 5 runs (12 atoms, 3×3×3 k-mesh): from 7 s (bands at 46 k-points) to 42 s (bands at 320 k-points) on 16 vCPUs, summing to 1.7 min.", "r²SCAN+rVV10 single point with band energies, 2 runs (12 atoms, 3×3×3 k-mesh): 11 s (bands at 1 k-point) and 17 s (bands at 7 k-points) on 4 vCPUs (Intel Xeon).", "BoltzTraP2, band interpolation and Boltzmann transport (12 atoms, 12 bands, 559 irreducible k-points): 23 s on 4 vCPUs (Intel Xeon).", "Together these used 30 vCPU-minutes."]}}